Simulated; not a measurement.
{"formula": "Hf2S3", "space_group": "Cc", "property": "surface energy and work function", "of": {"face": "(0 0 1)", "terminations": ["3 S, with 3 Hf at 1.54 Å, 3 S at 3.06 Å and Hf at 4.34 Å beneath it as cut", "Hf, with 3 S at 1.29 Å beneath it as cut"]}, "method": {"name": "r²SCAN on a slab", "program": "dft", "known_error": "In our r²SCAN tests, work functions were 0.2 eV too low on average and up to 0.7 (37 faces of 16 crystals), and five elements' mean surface energies within 21% of measurement; compounds' are untested."}, "notes": ["The surface stress is rough: in our test on one face of a metal, it went from 0.8 to 1.9 N/m with the mesh and the thickness.", "The cut breaks 9.1 Hf–S (2.62 to 2.68 Å) and 3.0 Hf–Hf (3.26 Å) bonds per nm², for the two new faces together.", "The slab's two sides differ, so its energy and stress are their means, and any pair of numbers is in the order of the terminations.", "The slab is bare and stoichiometric. A learned potential (PET-OMat) chose its cut and starting positions, from which r²SCAN relaxed it, with its middle held. A reconstruction may have been missed, and no other thickness was tried.", "The values leave out spin–orbit coupling."], "values": {"mean_surface_energy_J_per_m2": 0.85, "work_function_eV": [5.23, 2.72], "mean_tensile_surface_stress_averaged_over_directions_N_per_m": -1.2, "outer_atoms_move_out_from_slab_middle_A": [{"S": -0.04}, {"Hf": -0.41}]}, "structure": {"cell": {"a": 10.721, "b": 6.182, "c": 12.546, "beta": 106.37}, "sites": [["Hf", "4a", 0, 0.0844, 0], ["Hf", "4a", 0.0916, 0.0839, 0.2708], ["Hf", "4a", 0.1708, 0.4206, 0.5049], ["Hf", "4a", 0.3439, 0.0884, 0.0058], ["S", "4a", 0.0484, 0.4125, 0.1335], ["S", "4a", 0.132, 0.2579, 0.8782], ["S", "4a", 0.2104, 0.0806, 0.6277], ["S", "4a", 0.2984, 0.2501, 0.3782], ["S", "4a", 0.3824, 0.4185, 0.1339], ["S", "4a", 0.458, 0.2424, 0.8764]], "relaxed_in": "r²SCAN", "starting_structure": "a guess, made by putting other elements into another crystal's structure, and relaxing or resizing it with learned potentials", "slab": {"atoms": 20, "thickness_A": 12.0, "surface_cell": {"a": 6.18, "b": 6.19, "gamma": 120.0}}}, "ground_state": {"method": "r²SCAN", "program": "dft", "energy_above_hull_meV_per_atom": 3, "magnetic_order": "none"}, "run_times": {"this_property": ["The learned potential PET-OMat, first guess at the structure, which DFT may not use (20 atoms): 16 s on 4 vCPUs (AMD EPYC).", "The learned potential PET-OMat, screening and relaxations of candidate slabs, 6 runs: from 11 s (at most 112 atoms) to 3.9 min (at most 112 atoms, 15 faces) on 16 vCPUs (AMD EPYC), summing to 10 min.", "r²SCAN relaxation in a fixed cell, 5 runs (cell with vacuum): from 44 s (20 atoms, 36 k-points, 6 steps) to 11 min (120 atoms, 6 k-points, 12 steps) on 16 vCPUs (AMD EPYC), summing to 31 min.", "r²SCAN single point, 8 runs: from 44 s (20 atoms, 81 k-points, cell with vacuum) to 10 min (120 atoms, 18 k-points, cell with vacuum) on 16 vCPUs (AMD EPYC), summing to 44 min.", "Together these used 23 vCPU-hours.", "These runs were for 5 cuts of its faces together."]}}